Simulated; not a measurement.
{"formula": "NaICl4", "space_group": "C2/c", "property": "band gap", "method": {"name": "HSE06, without phonons or spin–orbit coupling, but for the values that name the coupling", "program": "dft", "known_error": "In our tests on 150 semiconductors to which it gave 1 to 4 eV, HSE06 missed the measured gap by 0.3 eV on average, and was up to about 1 eV too narrow in ionic ones."}, "notes": ["HSE06's band edges were sought on its k-mesh, at points where the ground state's bands lie at or near their edges, and where its own levels pointed to a narrower gap. So a place that symmetry doesn't fix is usually taken from those bands, and is only rough.", "The change that spin–orbit coupling makes to the gap is from HSE06 made self-consistent with it.", "In our tests on 16 gaps under 4 eV, HSE06 with the coupling was 0.2 eV narrower than measured on average, and it can be 1 eV narrower in an ionic crystal.", "Coordinates of k are in the reciprocal axes of the conventional cell."], "caution": "The crystal's structure or ground state is in some doubt; see the notes after the results.", "values": {"band_gap_eV": 3.38, "gap_type": "indirect", "valence_top_at": "near k = (0.04, 1, 0.33)", "conduction_bottom_at": "zone-boundary point k = (0, 1, 0)", "least_direct_gap_eV": 3.42, "least_direct_gap_at": "near k = (0.04, 1, −0.28)", "band_gap_with_spin_orbit_eV": 3.27, "least_direct_gap_with_spin_orbit_eV": 3.31}, "structure": {"cell": {"a": 7.676, "b": 14.011, "c": 7.493, "beta": 118.42}, "sites": [["Na", "4e", 0, 0.0673, 0.25], ["I", "4e", 0, 0.5739, 0.25], ["Cl", "8f", 0.2402, 0.0581, 0.6792], ["Cl", "8f", 0.2519, 0.1963, 0.2116]], "relaxed_in": "r²SCAN+rVV10", "starting_structure": "a calculated one from the Open Quantum Materials Database"}, "ground_state": {"method": "r²SCAN+rVV10", "program": "dft", "energy_above_hull_meV_per_atom": 21, "band_gap_eV": 2.53, "band_gap_with_spin_orbit_eV": 2.43, "magnetic_order": "none"}, "notes_on_the_results": {"notes": ["The remaining notes are on the crystal's structure and ground state.", "The crystal's relaxation moved far from the starting structure.", "Another structure of this formula, one built by analogy with a form of KICl₄, in space group P2_1/c, lies 13 meV per atom below the crystal."]}, "run_times": {"this_property": ["HSE06 single point with band energies, 2 runs (12 atoms): 13 s (3×3×3 k-mesh, bands at 7 k-points) and 50 s (20 k-points, bands at 3 k-points) on 16 vCPUs.", "HSE06+SOC single point with band energies (12 atoms, 20 k-points, bands at 3 k-points): 1.8 min on 16 vCPUs (Intel Xeon).", "Together these used 45 vCPU-minutes."]}}